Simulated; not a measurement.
{"formula": "Ra4ScWReO12", "space_group": "R3m", "property": "refractive index and optical absorption", "method": {"name": "r²SCAN by independent particles, moved to HSE06's gap, without excitons, local fields, phonons or spin–orbit coupling", "program": "dft", "known_error": "In our tests on 54 crystals with direct gaps over 1.2 eV, it missed the refractive index measured below the gap by 3% on average, while Abbe numbers were about a quarter too high, and absorption near the edge was often only half the measured."}, "notes": ["If p, d or f levels of W and Re form a band edge, spin–orbit coupling mixes them, which can brighten a weak or forbidden transition, though not one that parity forbids, and can shrink the spread between polarisations.", "The onsets share the error of HSE06's gap. In our tests on 25 oxides of early transition metals to which it gave 2 to 4 eV, HSE06 missed the measured gap, mostly an edge of absorption, by 0.4 eV on average, and was usually too wide.", "Coordinates of k are in the reciprocal axes of the conventional cell.", "The remaining notes are on the crystal's structure and ground state.", "Nearly all the compounds of Ra from which the hull is built are copies of like elements' compounds, so a missing competing phase is likelier than usual.", "The gap in r²SCAN is typically 20 to 30% too narrow, by our tests.", "With spin–orbit coupling a gap in r²SCAN is usually too narrow, so it needn't be nearer the real one than the gap without."], "caution": "Some of these results are doubtful; see the notes after them.", "values": {"refractive_index_at_long_wavelengths": 2.19, "electronic_permittivity": 4.81, "refractive_index_at_589_nm": 2.28, "refractive_index_at_589_nm_by_polarisation": {"across c": 2.3, "along c": 2.24}, "birefringence_at_long_wavelengths": 0.055, "birefringence_at_589_nm": 0.056, "abbe_number": 18, "onset_of_direct_absorption_at_1_per_μm_eV": 3.45, "onset_above_band_gap_eV": 0.17, "onset_of_direct_absorption_at_10_per_μm_eV": 3.71, "direct_absorption_at_589_nm_per_μm": 0, "efficiency_of_an_ideal_solar_cell_0.5_μm_thick_by_direct_absorption_percent": 1.5}, "structure": {"cell": {"a": 5.858, "c": 28.499}, "sites": [["Ra", "3a", 0, 0, 0], ["Ra", "3a", 0, 0, 0.1566], ["Ra", "3a", 0, 0, 0.4209], ["Ra", "3a", 0, 0, 0.582], ["Sc", "3a", 0, 0, 0.2927], ["W", "3a", 0, 0, 0.7105], ["Re", "3a", 0, 0, 0.8716], ["O", "9b", 0.1557, 0.8443, 0.7431], ["O", "9b", 0.1557, 0.8443, 0.913], ["O", "9b", 0.1728, 0.8272, 0.3322], ["O", "9b", 0.1813, 0.8187, 0.5046]], "relaxed_in": "r²SCAN", "starting_structure": "a guess, made by putting other elements into another crystal's structure, with its cell estimated from like compounds, by learned potentials and a fit to DFT's volumes"}, "ground_state": {"method": "r²SCAN", "program": "dft", "energy_above_hull_meV_per_atom": 0, "magnetic_order": "none"}, "notes_on_the_results": {"notes": ["Every transition is moved up by 0.93 eV, which makes the least direct gap 3.31 eV, as in HSE06. The band gap in HSE06 is 3.28 eV, and without phonons nothing is absorbed between the two.", "The transition across r²SCAN's least direct gap, at the zone-boundary point k = (0.5, 0, 0.5), is weak: its Kane energy 2|p|²/m is 0.02 eV, as a mean over polarisations (0.02 across c and 0.00 along c). The first transition at that point whose mean Kane energy is 1 eV or more lies 2.35 eV higher.", "Some polarisation reaches 1 per μm at 3.42 eV, and at 3.55 eV all of them do, a spread of 0.13 eV. By axis, it is first reached at 3.42 eV across c and 3.55 eV along c. In between, the strongest absorption falls back to 0.67 per μm, at 3.51 eV.", "Up to 10 eV, the mean ε₂, smoothed by 0.1 eV, has peaks of 4.9 at 5.0 eV, 5.3 at 6.1 eV and 2.6 at 6.9 eV.", "Spin–orbit coupling, which is left out, narrows the least direct gap by 0.06 eV, and may move the onsets by as much."]}, "run_times": {"this_property": ["HSE06 single point with band energies (19 atoms, 32 k-points, bands at 1 k-point): 33 s on 32 vCPUs (Intel Xeon).", "r²SCAN single point with independent-particle optics, 2 runs (19 atoms, 64 k-points): 82 s (1 k-point for the optics, 63 empty bands) and 53 min (95 empty bands, k·p interpolation between the k-points) on 4 vCPUs (Intel Xeon).", "Together these used 3.9 vCPU-hours."]}}